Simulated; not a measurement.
{"formula": "In2Ga8Al", "space_group": "P4/mmm", "property": "plasma frequency and Fermi velocity", "method": {"name": "r²SCAN", "program": "The DFT code and BoltzTraP2 26.3.1", "known_error": "In our tests on 28 metals, its plasma frequencies missed the measured ones by 13% in the median and were mostly too high, most of all in the magnets Fe and FeSn, at 1.7 and 2.6 times the measured."}, "notes": ["BoltzTraP2 interpolated the bands from 1530 irreducible k-points. The sums over the Fermi surface are at 300 K, without spin–orbit coupling. The plasma frequency is Drude's, unscreened. All electrons are taken to have one mean free path λ, which isn't calculated. Correlations that make electrons heavier are left out."], "caution": "The crystal's structure or ground state is in some doubt; see the notes after the results.", "values": {"plasma_frequency_eV": 7.76, "rms_fermi_velocity_1e5_m_per_s": 10.7, "resistivity_times_mean_free_path_1e-16_ohm_m2": 9.18, "lowest_plasma_frequency_eV": 6.66, "highest_plasma_frequency_eV": 8.26, "resistivity_times_mean_free_path_along_best_axis_1e-16_ohm_m2": 8.29, "resistivity_times_mean_free_path_along_worst_axis_1e-16_ohm_m2": 11.7}, "structure": {"cell": {"a": 3.899, "c": 14.67}, "sites": [["In", "2g", 0, 0, 0.3384], ["Ga", "2e", 0, 0.5, 0.5], ["Ga", "2h", 0.5, 0.5, 0.2574], ["Ga", "4i", 0, 0.5, 0.1254], ["Al", "1a", 0, 0, 0]], "relaxed_in": "r²SCAN", "starting_structure": "a calculated one from the Alexandria database"}, "ground_state": {"method": "r²SCAN", "program": "dft", "energy_above_hull_meV_per_atom": 106, "magnetic_order": "none"}, "notes_on_the_results": {"notes": ["The plasma frequency is 8.26 eV in the ab plane and 6.66 along c, with a root mean square of 7.76. On their own k-mesh, these sums have 0.41 states per eV and atom at the Fermi level.", "The resistivity times λ is 8.29 × 10⁻¹⁶ Ω m² in the ab plane and 11.7 along c, with a harmonic mean of 9.18.", "The remaining notes are on the crystal's structure and ground state.", "The crystal's relaxation moved far from the starting structure."]}, "run_times": {"this_property": ["r²SCAN single point with band energies (11 atoms, 196 k-points, bands at 45 k-points): 34 s on 4 vCPUs (Intel Xeon).", "r²SCAN single point with band energies, 8 runs (11 atoms, 196 k-points): from 8 s (bands at 98 k-points) to 49 s (bands at 1,530 k-points) on 16 vCPUs (Intel Xeon), summing to 2.7 min.", "BoltzTraP2, band interpolation and Boltzmann transport, 5 runs (11 atoms, 10 bands): from 16 s (98 irreducible k-points) to 36 s (1,530 irreducible k-points) on 4 vCPUs (AMD EPYC), summing to 1.8 min.", "Together these used 53 vCPU-minutes."]}}